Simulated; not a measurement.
{"formula": "La2IrPt3Al4", "space_group": "P-4m2", "property": "electron–phonon coupling and superconductivity", "method": {"name": "Harmonic phonons and their coupling to the electrons by linear response in PBEsol, with spin–orbit coupling, and then the isotropic Eliashberg equations, with an assumed μ* of 0.13, the conventional value (arXiv:cond-mat/9604124), which we take at the phonons' root mean square energy", "program": "dft", "known_error": "In our tests on 11 heavy superconductors it gave 0.4 to 3.4 times the measured transition temperatures, and typically 0.8 times."}, "notes": ["The mesh of phonons stands for a supercell 12 Å wide. The electrons' smearing of 0.4 eV, with which the phonons were calculated, can hide a weak charge-density wave. For the sums over the Fermi surface, the phonons and their coupling were interpolated onto a much denser mesh.", "Our own script gets the gap at 0 K, which is Δ and not 2Δ, from the isotropic transition by Mitrović's fit, the coherence length from that gap, and the penetration depth from λ and the plasma energy, as means over directions for a crystal without defects.", "It's in PBEsol since we don't run r²SCAN's linear response with spin–orbit coupling."], "caution": "Some of these results are doubtful; see the notes after them.", "structure": {"cell": {"a": 4.295, "c": 10.428}, "sites": [["La", "2g", 0, 0.5, 0.2474], ["Ir", "1a", 0, 0, 0], ["Pt", "1b", 0.5, 0.5, 0], ["Pt", "2g", 0, 0.5, 0.6332], ["Al", "1c", 0.5, 0.5, 0.5], ["Al", "1d", 0, 0, 0.5], ["Al", "2g", 0, 0.5, 0.8767]], "relaxed_in": "r²SCAN", "starting_structure": "a calculated one from the Alexandria database"}, "values": {"electron_phonon_coupling_lambda": 0.54, "lambda_by_the_element_that_moves": {"La": 0.15, "Ir": 0.06, "Pt": 0.24, "Al": 0.1}, "three_lowest_branches_share_of_lambda_percent": 29, "most_strongly_coupled_share_of_the_zone_that_gives_half_of_lambda_percent": 47, "superconducting_temperature_K": 1.2, "superconducting_temperature_at_other_mu_star_K": {"0.10": 1.9, "0.16": 0.68}, "superconducting_temperature_anisotropic_K": 1.2, "superconducting_temperature_by_mcmillans_formula_K": 1.4, "superconducting_temperature_by_allen_and_dynes_formula_K": 1.4, "superconducting_gap_meV": 0.18, "gap_spread_percent": 30, "london_penetration_depth_nm": 70, "coherence_length_nm": 290, "sommerfeld_coefficient_with_phonon_enhancement_mJ_per_K2_per_mol_of_formula_units": 22, "states_of_both_spins_at_fermi_level_per_eV_per_atom": 0.6, "plasma_energy_eV": 3.5, "root_mean_square_fermi_speed_1e6_m_per_s": 0.38, "coupling_weighted_logarithmic_mean_phonon_energy_meV": 11, "coupling_weighted_root_mean_square_phonon_energy_meV": 17, "lambda_times_mean_square_phonon_energy_meV2": 150, "phonon_energy_below_which_half_of_lambda_lies_meV": 10, "highest_phonon_energy_meV": 46}, "ground_state": {"method": "r²SCAN", "program": "dft", "energy_above_hull_meV_per_atom": 9, "magnetic_order": "none"}, "notes_on_the_results": {"notes": ["The values aren't for the structure given, but for the one to which it relaxes again in PBEsol without spin–orbit coupling, where its volume is 2.0% smaller.", "The anisotropic transition temperature is from equations that let the gap vary over the Fermi surface, and follow the density of states away from the Fermi level. At a quarter of that temperature, the middle 90% of the states at the Fermi level have gaps of 0.15 to 0.21 meV, a spread of 30% of their mean.", "With an eighth of the points on the mesh for the Fermi surface, λ comes out within 1%, and the transition within 0.1 K. The full mesh's density of states is within 3% of the converged one. The phonons' own mesh wasn't refined. At q = (0, 0, 0.5), q = (0.5, 0, 0.5) and q = (0.5, 0.5, 0.5) in the reciprocal axes of the cell that is given, where a distortion would double the primitive cell, the phonons are merely interpolated, so an instability there could be missed."]}, "run_times": {"this_property": ["PBEsol single point, 2 runs (10 atoms): 9 s (64 k-points) and 23 s (486 k-points) on 4 vCPUs (Intel Xeon).", "PBEsol relaxation (10 atoms, 196 k-points, 5 steps): 29 s on 4 vCPUs (Intel Xeon).", "PBEsol+SOC DFPT electron–phonon coupling with its ground state, Boltzmann resistivity and Eliashberg equations (10 atoms, 216 k-points, 8-point q-mesh, 4,096-point fine k- and q-mesh): 3.2 h on 60 vCPUs (Intel Xeon).", "Together these used 190 vCPU-hours."]}}